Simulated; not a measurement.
{"formula": "CaAu4Al", "space_group": "Cmcm", "property": "plasma frequency and Fermi velocity", "method": {"name": "r²SCAN", "program": "The DFT code and BoltzTraP2 26.3.1", "known_error": "In our tests on 28 metals, its plasma frequencies missed the measured ones by 13% in the median and were mostly too high, most of all in the magnets Fe and FeSn, at 1.7 and 2.6 times the measured."}, "notes": ["BoltzTraP2 interpolated the bands from 436 irreducible k-points. The sums over the Fermi surface are at 300 K, without spin–orbit coupling. The plasma frequency is Drude's, unscreened. All electrons are taken to have one mean free path λ, which isn't calculated. Correlations that make electrons heavier are left out."], "structure": {"cell": {"a": 4.231, "b": 16.697, "c": 6.606}, "sites": [["Ca", "4c", 0, 0.3926, 0.25], ["Au", "4a", 0, 0, 0], ["Au", "4c", 0, 0.5732, 0.25], ["Au", "8f", 0, 0.1729, 0.0385], ["Al", "4c", 0, 0.7301, 0.25]], "relaxed_in": "r²SCAN", "starting_structure": "a calculated one from the Alexandria database"}, "values": {"plasma_frequency_eV": 5.24, "rms_fermi_velocity_1e5_m_per_s": 8.74, "resistivity_times_mean_free_path_1e-16_ohm_m2": 16.3, "lowest_plasma_frequency_eV": 4.17, "highest_plasma_frequency_eV": 5.88, "resistivity_times_mean_free_path_along_best_axis_1e-16_ohm_m2": 13.2, "resistivity_times_mean_free_path_along_worst_axis_1e-16_ohm_m2": 24.9}, "ground_state": {"method": "r²SCAN", "program": "dft", "energy_above_hull_meV_per_atom": 80, "magnetic_order": "none"}, "notes_on_the_results": {"notes": ["The plasma frequency is 5.88 eV along c, 5.51 along a and 4.17 along b, with a root mean square of 5.24. On their own k-mesh, these sums have 0.27 states per eV and atom at the Fermi level.", "The resistivity times λ is 13.2 × 10⁻¹⁶ Ω m² along c, 14.7 along a and 24.9 along b, with a harmonic mean of 16.3."]}, "run_times": {"this_property": ["r²SCAN single point with band energies, 5 runs (12 atoms, 200 k-points): from 9 s (bands at 80 k-points) to 39 s (bands at 436 k-points) on 16 vCPUs, summing to 96 s.", "BoltzTraP2, band interpolation and Boltzmann transport, 3 runs (12 atoms, 6 bands): from 10 s (186 irreducible k-points) to 21 s (436 irreducible k-points) on 4 vCPUs (AMD EPYC), summing to 45 s.", "Together these used 29 vCPU-minutes."]}}